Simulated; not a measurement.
{"formula": "LuCrPoO6", "space_group": "P-31c", "property": "relaxed structure and formation energy", "method": {"name": "r²SCAN", "program": "our DFT code", "known_error": "On oxides and halides in our tests, it missed measured formation enthalpies by 0.07 eV per atom and volumes by 1% on average."}, "notes": ["DFT took every step of the relaxation. No distortion of lower symmetry was looked for, except any that an order of spins or orbitals brings, so the crystal may be unstable against one.", "The values with spin–orbit coupling rest on a further run, with no atom moved and the spins started along c. All the others leave it out. In our tests on six compounds, our DFT code and VASP differed by 0.01 eV per atom on average in the coupling's effect on the formation energy.", "The hull is built from a list of measured and predicted phases of these elements, in the same method. Most of those were relaxed by a learned potential and then loosely by DFT, which in a few left the potential's cell as it was.", "In our tests the cohesive energies of 22 transition metals missed by 0.4 eV per atom on average, and a compound carries its elements' errors in proportion.", "Without spin–orbit coupling, which lowers free atoms of Tl, Pb, Bi and Po, the cohesive energy is too high.", "The density takes Po's mass number as 209.", "Our list of phases has no other structure of this formula, so none was compared.", "Nearly all the compounds of Po from which the hull is built are copies of like elements' compounds, so a missing competing phase is likelier than usual.", "Polonium has no stable isotope, so this crystal is radioactive.", "Its gap is called direct or indirect in the zone of the magnetic cell, which is twice as large as the crystal's primitive cell and folds its bands.", "r²SCAN can choose the wrong magnetic order, or give one to a crystal that really has none."], "caution": "Some of these results are doubtful; see the notes after them.", "values": {"formation_energy_eV_per_atom": -2.096, "energy_above_hull_meV_per_atom": 130, "cohesive_energy_eV_per_atom": 5.1, "band_gap_eV": 0.63, "gap_is_direct": false, "least_direct_gap_eV": 0.72, "density_g_per_cm3": 7.85, "volume_Å3_per_atom": 12.5, "magnetic_order": "antiferromagnetic", "kind_of_order_is_decided_in_this_method": true, "net_moment_μB_per_formula_unit": 0.0, "formation_energy_with_spin_orbit_eV_per_atom": -2.014, "band_gap_with_spin_orbit_eV": 0.65, "dimensions_of_bonding": 3, "is_polar": false, "nearest_neighbours_Å": {"Cr–O": 1.95, "Po–O": 2.09, "Lu–O": 2.25}, "neighbours": {"Lu": "6 O at 2.25 Å [LuO₆ octahedron]", "Cr": "6 O at 1.95 Å [CrO₆ octahedron]", "Po": "6 O at 2.09 Å [PoO₆ octahedron, angles 79 to 95°]", "O": "1 Cr at 1.95 Å, 1 Po at 2.09 Å and 1 Lu at 2.25 Å"}, "shortest_distances_of_other_pairs_Å": {"Cr–Po": 3.03, "Lu–Cr": 3.84, "Lu–Po": 3.84}, "lowest_mixture_of_other_formulas": [{"formula": "LuCrO4", "space_group": "I4_1/amd", "share_of_atoms": 0.667, "formation_energy_eV_per_atom": -2.794, "structure_is_from": "the Materials Project"}, {"formula": "PoO2", "space_group": "Pbca", "share_of_atoms": 0.333, "formation_energy_eV_per_atom": -1.09, "structure_is_by_analogy": true}], "energy_above_that_mixture_meV_per_atom": 130}, "structure": {"cell": {"a": 5.243, "c": 9.454}, "sites": [["Lu", "2b", 0, 0, 0], ["Cr", "2c", "1/3", "2/3", 0.25], ["Po", "2d", "2/3", "1/3", 0.25], ["O", "12i", -0.0204, 0.3418, 0.6354]], "relaxed_in": "r²SCAN", "before_relaxation": {"source": "a guess, made by putting other elements into another crystal's structure, with its cell estimated from like compounds, by learned potentials and a fit to DFT's volumes", "space_group": "P-31c", "cell": {"a": 5.274, "c": 9.215}, "sites": [["Lu", "2b", 0, 0, 0], ["Cr", "2c", "1/3", "2/3", 0.25], ["Po", "2d", "2/3", "1/3", 0.25], ["O", "12i", 0.0089, 0.3601, 0.6378]]}}, "notes_on_the_results": {"notes": ["Through its 6 O, Lu shares corners with 6 Cr and 6 Po. Through its 6 O, Cr shares edges with 3 Po, and corners with 6 Lu. Through its 6 O, Po shares edges with 3 Cr, and corners with 6 Lu.", "The formation energy is relative to hcp Lu (ferromagnetic in r²SCAN, unlike the real metal; the moments lower that metal by about 25 meV per Lu atom), antiferromagnetic bcc Cr, simple cubic Po and O₂ molecules.", "The PoO₂ in the mixture lies 73 meV per atom below a measured form, which is in space group Fm-3m (COD 1534201).", "The relaxed crystal is itself among the listed phases, one built by analogy with a form of TmCrTeO₆.", "A non-collinear magnetic order, of which none was calculated, is likely to be lower.", "Spin–orbit coupling changes the gap by at most a third, and on average narrows the direct gaps by under a third of the least one, so the bands are taken not to be inverted by it. Its band edges weren't searched for again with spin–orbit coupling, so its gap with that may be too wide.", "Without a U, the gap in r²SCAN of a compound with moments on an open d shell can be several times too narrow."]}, "run_times": {"relaxation_and_ground_state": ["Our DFT code, r²SCAN single point, 5 runs (18 atoms): from 22 s (108 k-points, light settings) to 72 s (108 k-points, spin-polarised, light settings) on 4 vCPUs (Intel Xeon), summing to 4.0 min.", "Our DFT code, r²SCAN single point, 11 runs (spin-polarised): from 19 s (18 atoms, 196 k-points) to 2.4 min (36 atoms, 90 k-points) on 16 vCPUs (Intel Xeon), summing to 10 min.", "Our DFT code, r²SCAN relaxation, 6 runs: from 10 s (18 atoms, 196 k-points, 2 steps) to 5.2 min (36 atoms, 54 k-points, spin-polarised, 9 steps) on 16 vCPUs, summing to 12 min.", "Our DFT code, r²SCAN single point with band energies, 3 runs (36 atoms, spin-polarised): from 37 s (24 k-points, bands at 15 k-points) to 3.2 min (90 k-points, bands at 114 k-points) on 16 vCPUs (Intel Xeon), summing to 5.2 min.", "Our DFT code, r²SCAN+SOC single point with band energies (36 atoms, 24 k-points, bands at 15 k-points): 12 min on 16 vCPUs (Intel Xeon).", "Together these used 11 vCPU-hours."]}}